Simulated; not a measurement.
{"formula": "CrTeS4", "space_group": "P2/m", "property": "lattice thermal conductivity", "of": {"temperature_K": 600}, "method": {"name": "the phonons' Boltzmann equation with three-phonon, four-phonon and isotope scattering but none by electrons or spins, and wave-like tunnelling between branches, on forces from r²SCAN+rVV10", "program": "The DFT code, phono3py 4.13 and FourPhonon 1.3, with our own scripts for the force constants", "known_error": "In our test of r²SCAN+rVV10 near 300 K on 14 crystals of layers or chains, and none of molecules, it was typically a factor of 1.4 from the measured value, and mostly too high. None of those was a metal or a magnet, or held hydrogen."}, "notes": ["The crystal is taken as perfectly ordered, and any mixing of its elements on one kind of site, as in a solid solution, would usually lower the conductivity, and greatly if their masses differ widely.", "The conductivity is a mean over directions, for the perfect lattice as it is at 0 K, whether or not that survives to this temperature.", "The force constants were fitted to the forces in 118 randomly displaced supercells, without the long-range forces of Born charges, which need a gap.", "Across weak bonds the value is the least sure: in three layered crystals, other random supercells moved it by 11 to 24%, and the ratio of the best direction to the worst by up to 37%.", "The forces are those of the antiferromagnetic state that was calculated, at 0 K. Heat that the spins carry is left out, and so is their scattering of phonons. That scattering would lower the lattice's part, above all where the spins are disordered.", "The strongest bonds set the cubic forces' share, which says little of a loosely held atom.", "The carriers' medians are weighted by the heat that each mode carries, and that of the free path needn't be the product of the other two. These medians follow whichever modes still carry the heat, so more scattering can raise them.", "The carriers' speed along a direction is only its part that way, and the figures that name no direction are of the mean.", "Branches are counted from the lowest at each wavevector.", "The phonons' mesh has 2,057 wavevectors, and a listed mode's share of the heat is that of all its equivalent wavevectors together. The modes nearest Γ also stand for the longer waves that the mesh misses, so their shares, and those of the lowest frequencies, depend on the mesh.", "Tunnelling between branches is in the conductivity, and is left out of the shares of the heat and of the medians.", "An element's sites are numbered in the order in which the structure lists them.", "The heat capacity and the diffusivity too are the vibrations' alone.", "The supercells' electrons are smeared by 0.2 eV, which weakens any anomaly that comes from the Fermi surface.", "Wavevectors q are in the reciprocal axes of the conventional cell.", "The values leave out spin–orbit coupling.", "The remaining notes are on the crystal's structure and ground state.", "r²SCAN+rVV10 can give a metal moments that are too large, or that the real one lacks, and can choose the wrong order."], "caution": "The crystal's structure or ground state is in some doubt; see the notes after the results.", "structure": {"cell": {"a": 6.225, "b": 3.571, "c": 5.688, "beta": 91.7}, "sites": [["Cr", "1a", 0, 0, 0], ["Te", "1e", 0.5, 0.5, 0], ["S", "2m", 0.3134, 0, 0.2528], ["S", "2n", 0.1441, 0.5, 0.7661]], "relaxed_in": "r²SCAN+rVV10", "starting_structure": "a calculated one from the Alexandria database"}, "values": {"conductivity_W_per_m_K": 5.9, "conductivity_by_axis_W_per_m_K": {"a": 7.0, "b": 9.5, "c": 1.1}, "isotopically_pure_conductivity_W_per_m_K": 5.9, "conductivity_in_100_nm_grains_W_per_m_K": 4.1, "conductivity_by_axis_within_one_100_nm_grain_W_per_m_K": {"a": 4.7, "b": 7.1, "c": 0.61}, "frequency_below_which_heat_is_carried_in_100_nm_grains_cm-1": {"50%": 78, "90%": 171}, "percent_of_heat_by_the_lowest_three_branches_in_100_nm_grains": 70, "lattice_thermal_diffusivity_mm2_per_s": 3.1, "isochoric_heat_capacity_MJ_per_m3_K": 1.92, "heat_carriers": {"median_free_path_nm": 28, "median_speed_km_per_s": 3.1, "median_lifetime_ps": 7.7, "percent_of_heat_capacity_that_carries_half_the_heat": 1.8}, "heat_carriers_along_the_best_direction": {"median_speed_km_per_s": 2.7, "median_lifetime_ps": 6.0, "percent_of_heat_capacity_that_carries_half_the_heat": 1.9}, "heat_carriers_along_the_worst_direction": {"median_speed_km_per_s": 1.5, "median_lifetime_ps": 32, "percent_of_heat_capacity_that_carries_half_the_heat": 0.08}, "frequency_below_which_heat_is_carried_cm-1": {"50%": 64, "90%": 149}, "percent_of_heat_by_frequency_cm-1": {"0 to 25": 11, "25 to 50": 30, "50 to 75": 20, "75 to 100": 11, "100 to 125": 11, "125 to 150": 7, "150 to 175": 3, "175 to 200": 1, "200 to 225": 1, "over 225": 4}, "percent_of_heat_by_branch": {"1": 15, "2": 24, "3": 38, "4": 8, "5": 8, "6": 1, "7 to 18": 6}, "modes_that_carry_the_most_heat": [{"branch": 3, "at": "q = (0, 1/17, 1/11)", "equivalent_wavevectors": 4, "frequency_cm-1": 34, "speed_km_per_s": 5.5, "lifetime_ps": 34, "percent_of_heat": 1.9}, {"branch": 3, "at": "q = (0, 1/17, 0)", "equivalent_wavevectors": 2, "frequency_cm-1": 32, "speed_km_per_s": 5.8, "lifetime_ps": 40, "percent_of_heat": 1.5}, {"branch": 3, "at": "q = (1/11, 0, 0)", "equivalent_wavevectors": 2, "frequency_cm-1": 31, "speed_km_per_s": 6.2, "lifetime_ps": 40, "percent_of_heat": 1.5}, {"branch": 3, "at": "q = (1/11, 0, −1/11)", "equivalent_wavevectors": 2, "frequency_cm-1": 31, "speed_km_per_s": 5.7, "lifetime_ps": 48, "percent_of_heat": 1.5}, {"branch": 3, "at": "q = (0, 0, 1/11)", "equivalent_wavevectors": 2, "frequency_cm-1": 14, "speed_km_per_s": 2.6, "lifetime_ps": 190, "percent_of_heat": 1.5}, {"branch": 3, "at": "q = (1/11, 1/17, 0)", "equivalent_wavevectors": 4, "frequency_cm-1": 45, "speed_km_per_s": 5.9, "lifetime_ps": 20, "percent_of_heat": 1.3}, {"branch": 3, "at": "q = (1/11, 1/17, 1/11)", "equivalent_wavevectors": 4, "frequency_cm-1": 46, "speed_km_per_s": 5.8, "lifetime_ps": 22, "percent_of_heat": 1.2}, {"branch": 2, "at": "q = (0, 1/17, 1/11)", "equivalent_wavevectors": 4, "frequency_cm-1": 24, "speed_km_per_s": 3.7, "lifetime_ps": 40, "percent_of_heat": 1.1}], "heat_capacity_weighted_anharmonic_linewidth_percent_of_frequency": 2.2, "cubic_forces_at_classical_thermal_displacements_percent_of_harmonic": 21, "four_phonon_percent_of_heat_carrying_phonons_scattering": 8, "tunnelling_percent_of_conductivity": 3}, "ground_state": {"method": "r²SCAN+rVV10", "program": "dft", "energy_above_hull_meV_per_atom": 48, "magnetic_order": "antiferromagnetic", "kind_of_order_is_decided_in_this_method": false}, "notes_on_the_results": {"notes": ["In r²SCAN+rVV10 the crystal has no gap, or one of under 0.1 eV. Heat that electrons carry, which is most of a good metal's, is left out, and so is their scattering of phonons. In our test, InAs, InSb and black phosphorus, whose calculated gaps are under 0.1 eV, came within 13% of their measured conductivities. Cu, TiC and θ-TaN came within 15% of the lattice's part in published calculations that have that scattering, but W was 4 times as high. Al was about 2 to 3.5 times as high as published even without it. TiN, HfN, TaC and NbC, which were checked for their high values, were 4 to 9 times as high as published lattice parts.", "The conductivity would be 10% higher without four-phonon scattering, and 4% lower in the relaxation-time approximation.", "Our own correction for the longest sound waves, which phono3py's mesh samples poorly, gives 8% of the conductivity.", "The grains' walls are taken to scatter every phonon. The conductivity in grains includes 0.18 W/(m K) of tunnelling, which was calculated again with the walls' scattering added to the modes' widths. The values by axis within one grain include tunnelling.", "By the fitted force constants, the lowest optical mode at Γ is 108 cm⁻¹, moving the atoms mostly along b, with 54% of its kinetic energy on Te, 26% on S (24% on S2) and 19% on Cr; and the lowest mode of the waves that double the cell, at q = (0, 0, 1/2), is 27 cm⁻¹, moving the atoms mostly along b, with 51% of its kinetic energy on Te, 34% on S (17% on S1 and 17% on S2) and 15% on Cr. Under 40 cm⁻¹ the fit can be off by tens of cm⁻¹, and can hide a weak instability. A mode can be low because its atoms are heavy, so these shares needn't show which atom is held most loosely.", "A separate calculation of its harmonic spectrum, by frozen waves, found no imaginary mode at its own wavevectors.", "The remaining notes are on the crystal's structure and ground state.", "The magnetic order is undecided, since the lowest states are too close to rank with confidence.", "The ground state's bands, in r²SCAN+rVV10, touch or overlap only slightly, and that functional can close a real gap."]}, "run_times": {"this_property": ["Drawing of randomly displaced supercells: 1 s on 4 vCPUs (AMD EPYC).", "r²SCAN+rVV10 single point, 122 runs (spin-polarised): from 16 s (36 atoms, 24 k-points) to 2.7 min (60 atoms, 36 k-points) on 16 vCPUs, summing to 1.7 h.", "phono3py and FourPhonon, phonon Boltzmann transport with three-phonon scattering and randomly sampled four-phonon processes, after a fit of force constants to given forces (6 atoms, 2,057 three-phonon q-points): 6.7 min on 16 vCPUs (AMD EPYC).", "Together these used 30 vCPU-hours."]}}